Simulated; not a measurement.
{"formula": "Sc2TaRh3", "space_group": "Cmmm", "property": "orbital make-up of the electronic states", "method": {"name": "r²SCAN, with Löwdin's projections of the states", "program": "our DFT code", "known_error": "In our tests on 61 crystals, our DFT code and VASP agreed within 0.05 eV on a centre and 1 point on a share nine times in ten, but another choice of orbitals often changes a share by 10 to 60% of itself, and typically moves a centre by 0.1 eV, or by 0.3 for an early metal's d and 0.7 for a metal's p."}, "notes": ["Our DFT code projects the states on free atoms' orbitals, made orthogonal by Löwdin's method, and our own script averages over energy, so counts and shares are approximate.", "A shell's centre is the mean energy of the middle 80% of its filled states, over all its element's atoms, and its marks are the means around their 10% and 90% points. Its count includes its share of the bonds, so a formally empty shell has one too.", "Energies are from the Fermi level, and states are counted down to −12 eV, or −17 for Sc 3d and Ta 5d. A shell may have gaps between its marks, so its centre is a mean and needn't be a level. Weight in a distant band can pull a mark far out, and the centre too.", "Densities of states are of both spins, and are converged to about 5%, except beside narrow peaks and in dips. Those at the Fermi level are averaged over about 0.1 eV, so beside a steep edge they take in its tail.", "The rest of the states lies in shells that aren't named, such as most elements' outer s, or in no orbital, as between the atoms. Most metals' empty p shells aren't projected on, so their neighbours' counts and shares take in part of that weight.", "The d shell of Sc is wide enough to take in part of the neighbours' states, so its weight in the filled states and at the Fermi level can be too high.", "These states are calculated without spin–orbit coupling, which would split Ta 5d."], "values": {"filled_shells": {"Sc 3d": {"electrons_per_atom": 1.8, "centre_eV": -2.84, "lower_mark_eV": -4.6, "upper_mark_eV": -0.7}, "Ta 5d": {"electrons_per_atom": 3.8, "centre_eV": -3.43, "lower_mark_eV": -5.1, "upper_mark_eV": -0.6}, "Rh 4d": {"electrons_per_atom": 8.3, "centre_eV": -3.27, "lower_mark_eV": -4.7, "upper_mark_eV": -1.7}}, "states_at_the_fermi_level_per_eV_per_atom": 0.74, "mean_states_per_eV_per_atom_in_ranges_from_the_fermi_level": {"−1.5 to 0 eV": 0.43, "−0.3 to 0 eV": 0.69, "0 to 0.3 eV": 0.81, "0 to 1.5 eV": 1.11}, "shares_at_the_fermi_level_percent": {"Rh 4d": 39, "Ta 5d": 27, "Sc 3d": 18, "the rest": 16}, "states_at_the_fermi_level_per_eV_per_atom_of_its_element": {"Sc 3d": 0.41, "Ta 5d": 1.18, "Rh 4d": 0.57}}, "structure": {"cell": {"a": 4.617, "b": 13.945, "c": 3.069}, "sites": [["Sc", "4i", 0, 0.3318, 0], ["Ta", "2a", 0, 0, 0], ["Rh", "2c", 0.5, 0, 0.5], ["Rh", "4j", 0, 0.1573, 0.5]], "relaxed_in": "r²SCAN", "starting_structure": "a calculated one from the Alexandria database"}, "ground_state": {"method": "r²SCAN", "program": "our DFT code", "energy_above_hull_meV_per_atom": 73, "magnetic_order": "none"}, "repeats": [{"of": "the analysis of the shells", "report": ["Our own script projected VASP's r²SCAN states of our DFT code's structure on free atoms' orbitals, made orthogonal by Löwdin's method, so counts and shares are approximate.", "Filled states per atom, of the shells that this analysis covers, with their centre, and in brackets their mean energies around the 10% and the 90% mark: Sc 3d, 1.8 electrons at −2.84 eV (−4.65 to −0.67); Ta 5d, 3.8 electrons at −3.44 eV (−5.09 to −0.57); Rh 4d, 8.3 electrons at −3.27 eV (−4.71 to −1.71).", "Energies are from the Fermi level, and states are counted down to −12 eV, or −17 for Sc 3d and Ta 5d. A shell may have gaps between its marks, and a little weight in a distant band can pull either one far out. The d shell of Sc is wide enough to take in part of its neighbours' states, so its count can be too high."]}, {"of": "the analysis of the Fermi level", "report": ["Our own script projected VASP's r²SCAN states of our DFT code's structure on free atoms' orbitals, made orthogonal by Löwdin's method, so counts and shares are approximate.", "States at the Fermi level, per eV and per atom of each element: Sc 3d 0.392, Ta 5d 1.140 and Rh 4d 0.549. So the states there are 18% Sc 3d, 27% Ta 5d, 39% Rh 4d and 16% in other orbitals. The d shell of Sc is wide enough to take in part of its neighbours' states, so its share can be too high.", "All the states, of both spins, per eV and atom: 0.709 at the Fermi level. Below it they average 0.690 over 0.3 eV and 0.430 over 1.5 eV, and above it 0.814 and 1.111.", "Within 1.5 eV of the Fermi level, and averaged over about 0.1 eV, that density is highest (1.47) at +1.40 eV. It is lowest (0.23) at −0.85 eV."]}], "notes_on_the_results": {"notes": ["Within 1.5 eV of the Fermi level the density of states, per eV and atom and averaged over about 0.1 eV, is highest (1.47) at +1.40 eV. Within 1.5 eV of the Fermi level it is lowest (0.23) at −0.85 eV."]}, "run_times": {"this_property": ["Our DFT code, r²SCAN single point with density of states (6 atoms, 768 k-points, 4,725-point k-mesh for the density of states): 22 s on 16 vCPUs (AMD EPYC)."]}}